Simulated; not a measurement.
{"formula": "SrRuO3", "space_group": "C222_1", "property": "orbital make-up of the electronic states", "method": {"name": "r²SCAN, with Löwdin's projections of the states", "program": "our DFT code", "known_error": "In our tests on 61 crystals, our DFT code and VASP agreed within 0.05 eV on a centre and 1 point on a share nine times in ten, but another choice of orbitals often changes a share by 10 to 60% of itself, and typically moves a centre by 0.1 eV, or by 0.3 for an early metal's d and 0.7 for a metal's p."}, "notes": ["Our DFT code projects the states on free atoms' orbitals, made orthogonal by Löwdin's method, and our own script averages over energy, so counts and shares are approximate.", "A shell's centre is the mean energy of the middle 80% of its filled states, over all its element's atoms, and its marks are the means around their 10% and 90% points. Its count includes its share of the bonds, so a formally empty shell has one too.", "What a shell has below the lowest energy that is counted, as in the 2s bands of N, O and F, is left out, so its count can be short.", "Energies are from the Fermi level, and states are counted down to −12 eV. A shell may have gaps between its marks, so its centre is a mean and needn't be a level. Weight in a distant band can pull a mark far out, and the centre too.", "Densities of states are of both spins, and are converged to about 5%, except beside narrow peaks and in dips. Those at the Fermi level are averaged over about 0.1 eV, so beside a steep edge they take in its tail.", "The rest of the states lies in shells that aren't named, such as most elements' outer s, or in no orbital, as between the atoms. Most metals' empty p shells aren't projected on, so their neighbours' counts and shares take in part of that weight.", "The empty d shell of Sr is projected on for the shares, and not for the counts.", "The d shell of Sr is wide enough to take in part of the neighbours' states, so its weight at the Fermi level can be too high.", "The remaining notes are on the crystal's structure and ground state.", "Without a U, r²SCAN can turn an insulating oxide or halide with moments into a metal.", "r²SCAN can give a metal moments that are too large, or that the real one lacks, and can choose the wrong order."], "caution": "The crystal's structure or ground state is in some doubt; see the notes after the results.", "structure": {"cell": {"a": 5.597, "b": 9.635, "c": 9.388}, "sites": [["Sr", "4a", 0.0328, 0, 0], ["Sr", "4b", 0, 0.3454, 0.25], ["Ru", "8c", 0.0365, 0.3309, 0.8828], ["O", "4a", 0.5765, 0, 0], ["O", "4b", 0, 0.8308, 0.25], ["O", "8c", 0.1731, 0.2492, 0.4723], ["O", "8c", 0.2368, 0.4104, 0.7231]], "relaxed_in": "r²SCAN", "starting_structure": "a calculated one from the Open Quantum Materials Database"}, "values": {"filled_shells": {"Ru 4d": {"electrons_per_atom": 6.0, "centre_eV": -4.19, "lower_mark_eV": -7.3, "upper_mark_eV": -0.6}, "O 2p": {"electrons_per_atom": 5.0, "centre_eV": -4.47, "lower_mark_eV": -7.0, "upper_mark_eV": -2.0}}, "states_at_the_fermi_level_per_eV_per_atom": 0.32, "mean_states_per_eV_per_atom_in_ranges_from_the_fermi_level": {"−1.5 to 0 eV": 0.38, "−0.3 to 0 eV": 0.26, "0 to 0.3 eV": 0.32, "0 to 1.5 eV": 0.27}, "shares_at_the_fermi_level_percent": {"Ru 4d": 67, "O 2p": 30, "Sr 4d": 2, "the rest": 2}, "states_at_the_fermi_level_per_eV_per_atom_of_its_element": {"Sr 4d": 0.028, "Ru 4d": 1.07, "O 2p": 0.16}}, "ground_state": {"method": "r²SCAN", "program": "our DFT code", "energy_above_hull_meV_per_atom": 27, "magnetic_order": "antiferromagnetic"}, "notes_on_the_results": {"notes": ["Within 1.5 eV of the Fermi level the density of states, per eV and atom and averaged over about 0.1 eV, is highest (0.74) at +0.60 eV. It stays above half of that from +0.33 to +0.78 eV. Unaveraged, it is under 0.002, as in a gap or a very light band, from about +1.03 to +1.53 eV.", "The remaining notes are on the crystal's structure and ground state.", "The crystal lies 27 meV per atom above another structure of this formula, one from the Materials Project in space group Pnma.", "The ground state leaves out spin–orbit coupling, which is strong on Ru, and can change or remove the moments, and with them the order and any gap."]}, "run_times": {"this_property": ["Our DFT code, r²SCAN single point with density of states, 2 runs (20 atoms, 256 k-points, 1,372-point k-mesh for the density of states, spin-polarised): 4.6 to 4.7 min each on 16 vCPUs (AMD EPYC).", "Of these, the runs added for the analysis of the shells (methods run: r²SCAN) used 73 vCPU-minutes.", "Of these, the runs added for the analysis of the Fermi level (methods run: r²SCAN) used 76 vCPU-minutes.", "A calculation may also rest on runs that weren't added for it."]}}